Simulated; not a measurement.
{"formula": "CaY4S7", "space_group": "Cm", "property": "relaxed structure and formation energy", "method": {"name": "r²SCAN", "program": "dft", "known_error": "On compounds other than oxides and halides in our tests, it missed measured formation enthalpies by 0.06 eV per atom and volumes by 1.6% on average. Its competing phases and elements may have used any of our builds. Put on one zero, their energies agreed within 0.13 meV per atom in nine of ten, but about one magnetic run in fifty ended in another state."}, "notes": ["A learned potential took the relaxation's first steps, and DFT finished it. No distortion of lower symmetry was looked for, except any that an order of spins or orbitals brings, so the crystal may be unstable against one.", "The hull is built from a list of measured and predicted phases of these elements, in the same method. Most of those were relaxed by a learned potential and then loosely by DFT, which in a few left the potential's cell as it was.", "In our tests the cohesive energies of 22 transition metals missed by 0.4 eV per atom on average, and a compound carries its elements' errors in proportion.", "A label such as Y1 counts that element's sites, in the structure's order.", "The formation energy is relative to fcc Ca, hcp Y (ferromagnetic in r²SCAN, unlike the real metal; the moments lower that metal by about 40 meV per Y atom) and orthorhombic S₈.", "Our list of phases has no other structure of this formula, so none was compared.", "The gap in r²SCAN is typically 20 to 30% too narrow, by our tests."], "values": {"formation_energy_eV_per_atom": -2.391, "energy_above_hull_meV_per_atom": 27, "cohesive_energy_eV_per_atom": 5.66, "band_gap_eV": 1.44, "gap_is_direct": false, "least_direct_gap_eV": 1.84, "density_g_per_cm3": 3.7, "volume_Å3_per_atom": 23.18, "magnetic_order": "none", "dimensions_of_bonding": 3, "is_polar": true, "nearest_neighbours_Å": {"Y–S": 2.65, "Ca–S": 2.75}, "neighbours": {"Ca": "6 S at 2.75 to 2.87 Å [CaS₆ octahedron, angles 84 to 97°]", "Y1 and Y2": "6 S at 2.65 to 2.77 Å [YS₆ octahedron, angles 82 to 97°]", "Y3": "8 S (7 at 2.70 to 3.05 and 1 at 3.52 Å)", "Y4": "7 S at 2.71 to 2.99 Å", "S1": "4 Y (1 at 2.69, 2 at 2.70 and 1 at 2.73 Å)", "S2": "3 Y (1 at 2.65 and 2 at 2.71 Å) and 1 Ca at 2.75 Å", "S3": "3 Y (1 at 2.77 and 2 at 2.88 Å) and 2 Ca at 2.81 Å", "S4 and S6": "5 Y at 2.75 to 3.05 Å", "S5": "3 Y (2 at 2.67 and 1 at 3.52 Å) and 2 Ca at 2.77 Å", "S7": "4 Y (2 at 2.76 and 2 at 2.92 Å) and 1 Ca at 2.87 Å"}, "shortest_distances_of_other_pairs_Å": {"Ca–Y": 3.83, "Ca–Ca": 3.84, "Y–Y": 3.84}, "lowest_mixture_of_other_formulas": [{"formula": "CaY2S4", "space_group": "Pnma", "share_of_atoms": 0.583, "formation_energy_eV_per_atom": -2.424, "structure_is_from": "the Materials Project"}, {"formula": "Y2S3", "space_group": "Ia-3", "share_of_atoms": 0.417, "formation_energy_eV_per_atom": -2.408, "structure_is_by_analogy": true}], "energy_above_that_mixture_meV_per_atom": 27}, "structure": {"cell": {"a": 12.869, "b": 3.837, "c": 11.657, "beta": 104.87}, "sites": [["Ca", "2a", 0, 0, 0], ["Y", "2a", 0.1199, 0, 0.4189], ["Y", "2a", 0.2278, 0, 0.8439], ["Y", "2a", 0.4252, 0, 0.6193], ["Y", "2a", 0.8138, 0, 0.2283], ["S", "2a", 0.0755, 0, 0.632], ["S", "2a", 0.1613, 0, 0.2073], ["S", "2a", 0.3682, 0, 0.0683], ["S", "2a", 0.4616, 0, 0.3711], ["S", "2a", 0.6067, 0, 0.9023], ["S", "2a", 0.7786, 0, 0.4724], ["S", "2a", 0.8505, 0, 0.7697]], "relaxed_in": "r²SCAN", "before_relaxation": {"source": "a calculated one from the Alexandria database", "space_group": "Cm", "cell": {"a": 12.907, "b": 3.847, "c": 11.694, "beta": 104.89}, "sites": [["Ca", "2a", 0, 0, 0], ["Y", "2a", 0.1212, 0, 0.419], ["Y", "2a", 0.228, 0, 0.8439], ["Y", "2a", 0.4266, 0, 0.6209], ["Y", "2a", 0.8151, 0, 0.2295], ["S", "2a", 0.0763, 0, 0.6318], ["S", "2a", 0.1622, 0, 0.2071], ["S", "2a", 0.3682, 0, 0.0688], ["S", "2a", 0.4624, 0, 0.3718], ["S", "2a", 0.6046, 0, 0.899], ["S", "2a", 0.78, 0, 0.4727], ["S", "2a", 0.8503, 0, 0.7696]]}}, "notes_on_the_results": {"notes": ["Through its 6 S, Ca shares edges with 2 Ca and 6 Y, and corners with 7 Y. Through its 6 to 8 S, each Y shares faces with 0 to 2 Y, edges with 0 to 3 Ca and 5 to 8 Y, and corners with 0 to 4 Ca and 4 to 5 Y.", "The Y₂S₃ in the mixture lies 9 meV per atom below a measured form, which is in space group P2_1/m (COD 4030479).", "No moments survive from a start with parallel spins.", "The band gap is indirect, from Γ to the zone-boundary point k = (1, 0, 0). The least direct gap lies at a point near k = (0.79, 0, −0.15). Here k is in the reciprocal axes of the conventional cell."]}, "run_times": {"relaxation_and_ground_state": ["The learned potential PET-MAD, first guess at the structure, which DFT may not use (12 atoms): 15 s on 4 vCPUs (AMD EPYC).", "r²SCAN single point, 2 runs (12 atoms): 21 s (36 k-points, spin-polarised) and 29 s (150 k-points) on 4 vCPUs (AMD EPYC).", "r²SCAN relaxation (12 atoms, 36 k-points, 5 steps): 19 s on 4 vCPUs (AMD EPYC).", "r²SCAN single point with band energies (12 atoms, 36 k-points, bands at 99 k-points): 13 s on 16 vCPUs (AMD EPYC).", "r²SCAN single point with band energies, 2 runs (12 atoms, 36 k-points): 14 s (bands at 10 k-points) and 17 s (bands at 31 k-points) on 4 vCPUs (AMD EPYC).", "Together these used 11 vCPU-minutes."]}}